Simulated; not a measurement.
{"formula": "C11H14O5", "space_group": "P2_1", "property": "electric field gradients and quadrupole couplings", "method": {"name": "r²SCAN+rVV10", "program": "dft", "known_error": "In our tests on 74 crystals, 83 quadrupole couplings of various elements lay typically 10% from the measured ones, and within 25% four times in five, though small ones can be far off."}, "notes": ["The gradients are for atoms at rest. Vzz is the tensor's principal value of largest size. A coupling is the size of eQVzz/h, for the isotope's tabulated quadrupole moment Q (Stone, IAEA, INDC(NDS)-0833, 2021). A site's number counts its element's sites in the structure's order.", "Our tests had no ²H. Where water or a CH₃, NH₃ or NH₄ group turns, a measured coupling is an average, and can be far smaller.", "The remaining notes are on the crystal's structure and ground state.", "In a crystal of molecules, the gap in r²SCAN+rVV10 was typically 35 to 45% narrower than by G₀W₀ in our tests."], "caution": "Some of these results are doubtful; see the notes after them.", "structure": {"cell": {"a": 7.401, "b": 5.552, "c": 12.614, "beta": 100.74}, "sites": [["C", "2a", 0.1277, 0, 0.2279], ["C", "2a", 0.1544, 0.9768, 0.1221], ["C", "2a", 0.1667, 0.2236, 0.4057], ["C", "2a", 0.1886, 0.2022, 0.2897], ["C", "2a", 0.2259, 0.9384, 0.9138], ["C", "2a", 0.2471, 0.1578, 0.0769], ["C", "2a", 0.2766, 0.3849, 0.2424], ["C", "2a", 0.3007, 0.1295, 0.5978], ["C", "2a", 0.3075, 0.0675, 0.4812], ["C", "2a", 0.3065, 0.3635, 0.1375], ["C", "2a", 0.371, 0.4199, 0.7347], ["H", "2a", 0.1008, 0.7498, 0.6174], ["H", "2a", 0.0594, 0.8561, 0.2632], ["H", "2a", 0.0768, 0.9156, 0.9029], ["H", "2a", 0.1047, 0.8174, 0.0766], ["H", "2a", 0.1535, 0.7838, 0.4744], ["H", "2a", 0.1896, 0.4111, 0.4314], ["H", "2a", 0.2644, 0.9659, 0.8358], ["H", "2a", 0.2325, 0.4139, 0.752], ["H", "2a", 0.2943, 0.7777, 0.9526], ["H", "2a", 0.3212, 0.5462, 0.2887], ["H", "2a", 0.3762, 0.5034, 0.1006], ["H", "2a", 0.4239, 0.6026, 0.7397], ["H", "2a", 0.4458, 0.1097, 0.4679], ["H", "2a", 0.4612, 0.3025, 0.7902], ["O", "2a", -0.0081, 0.1413, 0.4229], ["O", "2a", 0.2399, -0.0024, 0.66], ["O", "2a", 0.2762, 0.821, 0.4616], ["O", "2a", 0.2844, 0.1492, 0.9757], ["O", "2a", 0.3697, 0.3449, 0.6249]], "relaxed_in": "r²SCAN+rVV10", "starting_structure": "a measured one from the Crystallography Open Database"}, "values": {"sites": {"C1": {"Vzz_1e21_V_per_m2": 3.05, "asymmetry": 0.06}, "C2": {"Vzz_1e21_V_per_m2": 1.99, "asymmetry": 0.25}, "C3": {"Vzz_1e21_V_per_m2": 3.31, "asymmetry": 0.36}, "C4": {"Vzz_1e21_V_per_m2": 2.12, "asymmetry": 0.42}, "C5": {"Vzz_1e21_V_per_m2": 4.68, "asymmetry": 0.19}, "C6": {"Vzz_1e21_V_per_m2": -3.51, "asymmetry": 0.07}, "C7": {"Vzz_1e21_V_per_m2": 2.92, "asymmetry": 0.08}, "C8": {"Vzz_1e21_V_per_m2": 3.8, "asymmetry": 0.95}, "C9": {"Vzz_1e21_V_per_m2": 3.1, "asymmetry": 0.64}, "C10": {"Vzz_1e21_V_per_m2": 1.98, "asymmetry": 0.33}, "C11": {"Vzz_1e21_V_per_m2": 5.24, "asymmetry": 0.1}, "H1": {"Vzz_1e21_V_per_m2": 3.33, "asymmetry": 0.15, "isotope": "2H", "quadrupole_coupling_size_MHz": 0.23, "highest_NQR_line_MHz": 0.181}, "H2": {"Vzz_1e21_V_per_m2": 2.88, "asymmetry": 0.05, "isotope": "2H", "quadrupole_coupling_size_MHz": 0.199, "highest_NQR_line_MHz": 0.151}, "H3": {"Vzz_1e21_V_per_m2": 2.67, "asymmetry": 0.09, "isotope": "2H", "quadrupole_coupling_size_MHz": 0.184, "highest_NQR_line_MHz": 0.142}, "H4": {"Vzz_1e21_V_per_m2": 2.92, "asymmetry": 0.09, "isotope": "2H", "quadrupole_coupling_size_MHz": 0.202, "highest_NQR_line_MHz": 0.156}, "H5": {"Vzz_1e21_V_per_m2": 3.75, "asymmetry": 0.15, "isotope": "2H", "quadrupole_coupling_size_MHz": 0.259, "highest_NQR_line_MHz": 0.204}, "H6": {"Vzz_1e21_V_per_m2": 2.61, "asymmetry": 0.04, "isotope": "2H", "quadrupole_coupling_size_MHz": 0.18, "highest_NQR_line_MHz": 0.137}, "H7": {"Vzz_1e21_V_per_m2": 2.7, "asymmetry": 0.1, "isotope": "2H", "quadrupole_coupling_size_MHz": 0.187, "highest_NQR_line_MHz": 0.145}, "H8": {"Vzz_1e21_V_per_m2": 2.77, "asymmetry": 0.09, "isotope": "2H", "quadrupole_coupling_size_MHz": 0.192, "highest_NQR_line_MHz": 0.148}, "H9": {"Vzz_1e21_V_per_m2": 2.69, "asymmetry": 0.09, "isotope": "2H", "quadrupole_coupling_size_MHz": 0.186, "highest_NQR_line_MHz": 0.144}, "H10": {"Vzz_1e21_V_per_m2": 2.79, "asymmetry": 0.06, "isotope": "2H", "quadrupole_coupling_size_MHz": 0.193, "highest_NQR_line_MHz": 0.148}, "H11": {"Vzz_1e21_V_per_m2": 2.89, "asymmetry": 0.07, "isotope": "2H", "quadrupole_coupling_size_MHz": 0.2, "highest_NQR_line_MHz": 0.153}, "H12": {"Vzz_1e21_V_per_m2": 2.77, "asymmetry": 0.1, "isotope": "2H", "quadrupole_coupling_size_MHz": 0.191, "highest_NQR_line_MHz": 0.148}, "H13": {"Vzz_1e21_V_per_m2": 2.54, "asymmetry": 0.05, "isotope": "2H", "quadrupole_coupling_size_MHz": 0.176, "highest_NQR_line_MHz": 0.134}, "H14": {"Vzz_1e21_V_per_m2": 2.78, "asymmetry": 0.1, "isotope": "2H", "quadrupole_coupling_size_MHz": 0.192, "highest_NQR_line_MHz": 0.149}, "O1": {"Vzz_1e21_V_per_m2": -15.8, "asymmetry": 0.96, "Vzz_axis": "at 88° to the line to its nearest atom, an H", "isotope": "17O", "quadrupole_coupling_size_MHz": 9.78, "highest_NQR_line_MHz": 2.6}, "O2": {"Vzz_1e21_V_per_m2": -14.0, "asymmetry": 0.14, "Vzz_axis": "at 88° to its shortest bond (to C)", "isotope": "17O", "quadrupole_coupling_size_MHz": 8.64, "highest_NQR_line_MHz": 2.58}, "O3": {"Vzz_1e21_V_per_m2": -17.1, "asymmetry": 0.92, "Vzz_axis": "at 89° to the line to its nearest atom, an H", "isotope": "17O", "quadrupole_coupling_size_MHz": 10.6, "highest_NQR_line_MHz": 2.83}, "O4": {"Vzz_1e21_V_per_m2": 17.1, "asymmetry": 0.72, "Vzz_axis": "at 31° to its shortest bond (to C)", "isotope": "17O", "quadrupole_coupling_size_MHz": 10.6, "highest_NQR_line_MHz": 2.94}, "O5": {"Vzz_1e21_V_per_m2": 15.5, "asymmetry": 0.3, "Vzz_axis": "at 34° to its shortest bond (to C)", "isotope": "17O", "quadrupole_coupling_size_MHz": 9.59, "highest_NQR_line_MHz": 2.83}}}, "ground_state": {"method": "r²SCAN+rVV10", "program": "dft", "energy_above_hull_meV_per_atom": 210, "magnetic_order": "none"}, "notes_on_the_results": {"notes": ["By Löwdin's projections, O1's p orbital along the axis of Vzz holds 1.90 electrons, and the two across it 1.50 each on average; O3's p orbital along the axis of Vzz holds 1.91 electrons, and the two across it 1.49 each on average; O4's p orbital along the axis of Vzz holds 1.25 electrons, and the two across it 1.73 each on average. These counts move charge from anions to cations, so they compare only between sites with like neighbours, and to about 0.03 electron. In our tests such counts followed large changes of a gradient, but not always those of about 10%.", "Where the asymmetry is near 1, Vzz's sign and axis say little.", "The remaining notes are on the crystal's structure and ground state.", "Its volume ends 8% smaller than in the measured structure from which it began. The calculation leaves out thermal and zero-point expansion."]}, "run_times": {"this_property": ["r²SCAN+rVV10 single point with electric field gradients (60 atoms, 80 k-points): 15 s on 16 vCPUs (AMD EPYC).", "r²SCAN+rVV10 single point (60 atoms, 80 k-points): 48 s on 16 vCPUs (Intel Xeon).", "Together these used 17 vCPU-minutes."]}}